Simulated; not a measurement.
{"formula": "Zr2CoRhAs2", "space_group": "Pm", "property": "refractive index and optical absorption", "method": {"name": "r²SCAN by independent particles, moved to HSE06's gap, without excitons, local fields, phonons or spin–orbit coupling", "program": "dft", "known_error": "In our tests on 54 crystals with direct gaps over 1.2 eV, it missed the refractive index measured below the gap by 3% on average, while Abbe numbers were about a quarter too high, and absorption near the edge was often only half the measured."}, "notes": ["The onsets share the error of HSE06's gap. In our tests on eight compounds of Cr, Fe, Co or Ni without moments, HSE06's gap was always wider than the measured one, by 0.5 to 2.3 eV, about as much as it lay above plain r²SCAN's.", "The remaining notes are on the crystal's structure and ground state.", "r²SCAN puts the magnetic metals Cr, Fe and Co too low in energy beside many of their compounds, so one that has been made can seem unstable, most of all where that element is among its competing phases.", "The gap in r²SCAN is typically 20 to 30% too narrow, by our tests."], "caution": "Some of these results are doubtful; see the notes after them.", "values": {"refractive_index_at_long_wavelengths": 3.92, "electronic_permittivity": 15.4, "refractive_index_at_589_nm": 4.96, "refractive_index_at_589_nm_by_polarisation": {"along b": 4.93, "along a": 4.96, "perpendicular to the ab plane": 5.0}, "birefringence_at_long_wavelengths": 0.019, "birefringence_at_589_nm": 0.069, "abbe_number": null, "onset_of_direct_absorption_at_1_per_μm_eV": 2.02, "onset_above_band_gap_eV": 0.6, "onset_of_direct_absorption_at_10_per_μm_eV": 2.32, "direct_absorption_at_589_nm_per_μm": 3.7, "efficiency_of_an_ideal_solar_cell_0.5_μm_thick_by_direct_absorption_percent": 15.4}, "structure": {"cell": {"a": 7.292, "b": 4.194, "c": 13.94, "beta": 99.76}, "sites": [["Zr", "1a", 0, 0, 0], ["Zr", "1a", 0.2407, 0, 0.7484], ["Zr", "1a", 0.4882, 0, 0.4875], ["Zr", "1a", 0.7518, 0, 0.2484], ["Zr", "1b", 0.2354, 0.5, 0.2462], ["Zr", "1b", 0.4805, 0.5, 0.9935], ["Zr", "1b", 0.7386, 0.5, 0.7442], ["Zr", "1b", 0.9891, 0.5, 0.4877], ["Co", "1a", 0.0563, 0, 0.1851], ["Co", "1a", 0.3007, 0, 0.9333], ["Co", "1a", 0.8042, 0, 0.4295], ["Co", "1b", 0.3013, 0.5, 0.4283], ["Rh", "1a", 0.5504, 0, 0.6795], ["Rh", "1b", 0.0519, 0.5, 0.6807], ["Rh", "1b", 0.5548, 0.5, 0.1836], ["Rh", "1b", 0.8036, 0.5, 0.9343], ["As", "1a", 0.1178, 0, 0.3688], ["As", "1a", 0.3591, 0, 0.1192], ["As", "1a", 0.6066, 0, 0.8723], ["As", "1a", 0.8626, 0, 0.6107], ["As", "1b", 0.1217, 0.5, 0.8728], ["As", "1b", 0.3608, 0.5, 0.6103], ["As", "1b", 0.6171, 0.5, 0.3726], ["As", "1b", 0.8758, 0.5, 0.1244]], "relaxed_in": "r²SCAN", "starting_structure": "a calculated one from the Open Quantum Materials Database"}, "ground_state": {"method": "r²SCAN", "program": "dft", "energy_above_hull_meV_per_atom": 20, "magnetic_order": "none"}, "notes_on_the_results": {"notes": ["Every transition is moved up by 0.31 eV, which makes the least direct gap 1.57 eV, as in HSE06. The band gap in HSE06 is 1.42 eV, and without phonons nothing is absorbed between the two.", "The transition across r²SCAN's least direct gap, at Γ, is forbidden or nearly so: its Kane energy 2|p|²/m is under 0.01 eV. The first transition at that point whose mean Kane energy is 1 eV or more lies 0.77 eV higher.", "Direct absorption that is under 1 per μm, but can still matter in a thick piece, begins at the least direct gap of 1.57 eV.", "The polarisations' onsets lie close together: their spread, from where one reaches 1 per μm to where all do, is 0.05 eV.", "Up to 9 eV, the mean ε₂, smoothed by 0.1 eV, has peaks of 27 at 3.0 eV and 25 at 3.7 eV.", "Light of 589 nm lies above the direct gap, so the index there is the real part of a complex one, which we haven't tested and which can change fast with the wavelength. The mean index rises by 1.0995 from 656 to 486 nm, for an Abbe number of 3.6, which doesn't count, since the crystal absorbs at or near those wavelengths.", "Sunlight (AM1.5G) offers 32.0 mA/cm² above the band gap of 1.42 eV, of which a film 500 nm thick on a mirror, with no reflection at its front, absorbs 15.1 by direct transitions. With only the radiative loss of a perfect absorber with that gap, a film's efficiency would be 15.4%."]}, "run_times": {"this_property": ["HSE06 single point with band energies (24 atoms, 40 k-points, bands at 7 k-points): 94 s on 32 vCPUs (AMD EPYC).", "r²SCAN single point with independent-particle optics (24 atoms, 40 k-points, 340 bands, k·p interpolation between the k-points): 4.5 min on 4 vCPUs (AMD EPYC).", "r²SCAN single point with independent-particle optics (24 atoms, 40 k-points, 1 k-point for the optics, 113 empty bands): 2.0 min on 4 vCPUs (AMD EPYC).", "Together these used 76 vCPU-minutes."]}}